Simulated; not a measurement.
{"film": "amorphous Si₂N₂O", "guest": "K", "method": "Plane-wave PAW DFT in our DFT code, at Γ, in fixed periodic cells with one added atom of the guest. Many starts were proposed by a learned potential, and r²SCAN found every structure here, with a cutoff of 330 eV, coarse grids and a held total spin. Energies are single points at those structures, with a free spin and the program's search for lower electronic states, in r²SCAN, r²SCAN+rVV10 and PBEsol at 570 eV, and in HSE06 and DD-PBE0 at 510 eV. (The cutoffs are smooth, and the program's warnings quote their upper ends, 10% higher.) Another method may prefer another site, spin or path than r²SCAN's. DD-PBE0 is PBE0 with 1/ε∞ of exact exchange, here 0.3. A full shell with a wide gap was tested for a magnetic state only in r²SCAN. There is no spin–orbit coupling, and no thermal or zero-point term. A cell's highest filled and lowest empty Kohn–Sham levels are given where they lie at the guest, shifted for its images, which can put them outside the gap.", "cells": "The film is modelled by 6 periodic cells, with no surface, which were chosen from 32 for a low energy, a wide gap and few dangling bonds. First the learned potential PET-MAD-S 1.6 quenched 1 from the melt at a median rate of about 60 K/ps, with springs to keep hot anions from pairing; learned NEP potentials quenched 5 from the melt at a median rate of about 4 K/ps and a chosen density, with springs against gas molecules, and the learned PET-MAD-S 1.6 annealed those. r²SCAN, in an earlier build of our DFT code, then aged each by keeping whichever of over 100 local disturbances lowered it, and r²SCAN+rVV10 relaxed it to zero stress. This record uses 3 of them.", "check_against_measurements": "We found no measured energy of solution or charge level to check these against. Ten ions' bonds in silica, two silicate glasses and As₂Se₃ were a mean of 3.7% from those in X-ray absorption, and mostly too long, which missed our mark of 3%. The measured ions have compensating charges nearby, which these lack, and six are in a glass of another composition.", "known_errors": "Cells scatter by a median 0.14 eV, and in 10 trials another seed's first search moved the stablest energy by a mean of 0.15 eV (each about 6% of a typical one), and at worst by 0.65 eV. In cells four times as large, 9 energies at charge +1 moved by a mean of 0.02 eV (about 1%), 16 at +2 by 0.10 eV (2%), and 10 at higher charges by 0.25 eV (5%), and at worst by 0.53 eV. About a tenth of charged sites have a potential that is centred away from the guest, and can be further off. VASP's r²SCAN, at the same structures, differed from 21 energies of solution by a mean of 0.04 eV (1.5%). A search twice as hard found a site over 0.1 eV lower for 16 of 81 charges, and ended that much higher for 3. Real films have rarer and deeper sites, and other defects, than a few small cells do, and their density may differ.", "film_alone": {"atoms_in_a_cell": {"N": 44, "O": 22, "Si": 44}, "density_g_per_cm3": 2.84, "r²SCAN_permittivity_at_Γ_as_a_median_of_three_cells": {"static": 6.3, "optical": 3.3}, "gap_at_Γ_eV": {"r²SCAN": 3.74, "r²SCAN+rVV10": 3.68, "PBEsol": 3.19, "HSE06": 4.68, "DD-PBE0": 5.89}, "flaws_summed_over_these_cells": {"O with 3 bonds": 1, "Si with 5 bonds": 1, "N with 4 bonds": 1, "N with 2 bonds": 1}}, "definitions": "An energy of solution is that of moving one atom from its own crystal (bcc K, relaxed in each semilocal method on a dense mesh), or from the vacuum, to the lowest site found in a cell. Any electrons go to or from the middle of that method's gap. A real contact sets another Fermi level, and each eV higher adds the charge × 1 eV, so a negative energy needn't mean that the metal dissolves. A charge is the whole cell's, and needn't be the guest's oxidation state. Its images are corrected by Kumagai and Oba's scheme. Charges from 0 to +1 were tried. A learned potential relaxed over 100 starts in a cell, in its voids and its bonds, and at each charge r²SCAN relaxed the lowest few and some others. The guest replaces no atom, so a slow reaction with the film could end lower. A charge has values only if r²SCAN leaves no loose electron, hole or spin in the film in at least half of the cells, though the film's own bonds may take up or give a pair of electrons. A level under 0 or over the gap lies in a band. Two of the film's atoms count as bonded up to 0.33 Å over their covalent radii's sum, unless both are Si, Ge, B or P and they share two or more N, O or C neighbours. A bond is listed as broken or made only if their distance also changes by over 0.5 Å, and a metal's contacts with metals, Si or Ge aren't listed.", "stablest_charge_at_mid-gap": {"r²SCAN": "+1", "r²SCAN+rVV10": "+1", "PBEsol": "+1", "HSE06": "+1", "DD-PBE0": "+1"}, "its_mean_energy_of_solution_eV": {"from_its_crystal": {"r²SCAN": -1.4, "r²SCAN+rVV10": -1.67, "PBEsol": -1.36}, "from_the_free_atom": {"r²SCAN": -2.25, "r²SCAN+rVV10": -2.58, "PBEsol": -2.29, "HSE06": -2.13, "DD-PBE0": -2.2}}, "references'_moments_μB": {"the_free_atom": 1.0}, "methods_agree_on": {"the_sign_from_its_crystal": true, "the_sign_from_the_free_atom": true}, "by_charge": {"+1": {"mean_from_its_crystal_eV": {"r²SCAN": -1.4, "r²SCAN+rVV10": -1.67, "PBEsol": -1.36}, "mean_from_the_free_atom_eV": {"r²SCAN": -2.25, "r²SCAN+rVV10": -2.58, "PBEsol": -2.29, "HSE06": -2.13, "DD-PBE0": -2.2}, "r²SCAN_lowest_sites": {"cell 1": {"from_its_crystal_eV": -1.75, "charge_correction_in_that_eV": 0.34, "film's_bonds_changed": "none", "neighbours_Å": "O 2.58, O 2.60, O 2.72, N 3.25, O 3.29, Si 3.36", "guest's_Bader_charge_e": 0.89, "cell's_moment_μB": 0, "atoms_within_3.6_Å_of_the_guest_xyz": "O -1.75 1.83 0.51; O 0.09 -1.61 -2.04; O -1.35 -1.93 1.36; N 3.05 0.64 -0.94; O 2.64 0.93 1.73; O 0.22 2.07 2.58; O -0.57 2.87 -1.61; Si -1.08 2.62 1.78; Si 2.84 1.75 0.37; N 1.68 2.94 -0.15; Si 1.40 -2.58 -1.78; N -2.62 -2.00 -1.11; N 1.31 -3.23 -0.21; N 1.07 -2.15 2.65; N 3.13 -1.55 0.77; Si -1.38 -2.23 -2.45"}, "cell 2": {"charge_correction_in_that_eV": 0.4, "film's_bonds_changed": {"broken": {"Si–O": 2}, "made": {"Si–O": 1}}, "neighbours_Å": "O 2.60, N 2.69, N 2.86, O 2.91, O 3.03, N 3.22, N 3.31", "guest's_Bader_charge_e": 0.87, "cell's_moment_μB": 0, "atoms_within_3.6_Å_of_the_guest_xyz": "O 0.49 -2.14 1.39; N -1.43 2.28 0.00; N 2.32 0.91 -1.41; O 1.90 2.01 0.93; O 0.59 0.06 -2.97; N -3.09 -0.12 -0.89; N 2.99 -1.42 -0.02; Si 2.18 -2.14 1.30; Si -2.94 1.53 -0.48; Si 2.94 -0.73 -1.54; N 0.04 2.14 2.66; O 0.47 -2.78 -1.95; Si -1.15 2.84 1.62; Si 0.67 -1.60 -3.15"}, "cell 3": {"from_its_crystal_eV": -0.83, "charge_correction_in_that_eV": 0.33, "film's_bonds_changed": "none", "neighbours_Å": "N 2.72, O 2.75, N 2.82, O 2.89, O 3.07, N 3.16, N 3.26", "guest's_Bader_charge_e": 0.86, "cell's_moment_μB": 0, "atoms_within_3.6_Å_of_the_guest_xyz": "N -0.76 2.61 0.14; O 2.51 -1.07 0.37; N -1.22 -2.50 0.42; O 1.61 -1.63 -1.76; O -0.86 -1.86 -2.29; N 2.61 1.05 -1.42; Si -1.87 -2.39 -1.13; Si 2.15 -0.25 -2.43; N -0.28 -1.14 3.04; Si -1.29 -2.27 2.17; N -1.71 1.50 2.60; Si -0.88 2.79 1.91; N 2.06 0.40 2.82; Si 2.53 -2.37 -0.59; Si -2.40 2.58 -0.58"}}}}, "charges_with_no_value": {"0": "In r²SCAN an electron lies in the film, away from the guest, in most or all of the cells."}, "doubts": ["Some of these results are doubtful; see the notes after them."], "notes_on_the_results": {"doubts": ["At charge +1 in cell 2, the guest binds to or undoes a flaw of the cell's own (O with 3 bonds), which may hold some of the charge, and may be rarer in a real film.", "At charge +1 in cell 2, the film ends 0.26 eV lower in r²SCAN once the guest is taken out again, and that gain isn't counted."]}, "run_times": ["the guest's starting places, by geometry alone, 3 runs: 12 to 14 s each on 4 vCPUs (AMD EPYC).", "relaxations with a learned potential, and not DFT, 12 runs (111 atoms): 8 to 37 s each on one shared H100.", "relaxations at each charge, in r²SCAN at the searches' cutoff, in our DFT code, 3 runs (111 atoms): 679 to 774 s each on 8 vCPUs (Intel Xeon).", "single points in r²SCAN, then r²SCAN+rVV10, then PBEsol, with the search for lower states, in our DFT code, 6 runs (110 to 111 atoms): 54 to 212 s each on 8 vCPUs (AMD EPYC, Intel Xeon).", "single points in HSE06, then DD-PBE0, with the search for lower states, in our DFT code, 3 runs (110 atoms): 12 to 15 s each on one H200.", "single points in HSE06, then DD-PBE0, with the search for lower states, in our DFT code (111 atoms): 13 s on one H100.", "relaxations of the film with the guest taken out, in r²SCAN at the searches' cutoff, in our DFT code, 3 runs (110 atoms): 84 to 121 s each on 4 vCPUs (Intel Xeon).", "single points in HSE06, then DD-PBE0, with the search for lower states, in our DFT code, 2 runs (111 atoms): 93 to 98 s each on 16 vCPUs (AMD EPYC).", "single points in r²SCAN, with the search for lower states, in our DFT code (110 atoms): 79 s on 8 vCPUs (Intel Xeon).", "the free atom in r²SCAN, in our DFT code (1 atoms): 40 s on 8 vCPUs (AMD EPYC).", "the free atom in r²SCAN+rVV10, in our DFT code (1 atoms): 37 s on 8 vCPUs (AMD EPYC).", "the free atom in PBEsol, in our DFT code (1 atoms): 19 s on 8 vCPUs (AMD EPYC).", "the free atom in HSE06, in our DFT code (1 atoms): 25 s on 8 vCPUs (AMD EPYC).", "the free atom in DD-PBE0, in our DFT code (1 atoms): 32 s on 8 vCPUs (AMD EPYC).", "the guest's own crystal, relaxed in r²SCAN, in our DFT code (1 atoms): 12 s on 8 vCPUs (AMD EPYC).", "the guest's own crystal, relaxed in r²SCAN+rVV10, in our DFT code (1 atoms): 15 s on 8 vCPUs (AMD EPYC).", "the guest's own crystal, relaxed in PBEsol, in our DFT code (1 atoms): 11 s on 8 vCPUs (AMD EPYC)."]}